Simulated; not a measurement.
{"formula": "Hf2PdSi2", "space_group": "P4/mbm", "property": "relaxed structure and formation energy", "method": {"name": "r²SCAN", "program": "dft", "known_error": "On alloys and other crystals with few anions or none in our tests, it missed measured formation enthalpies by 0.05 eV per atom and volumes by 1.5% on average. Its competing phases and elements may have used any of our builds. Put on one zero, their energies agreed within 0.13 meV per atom in nine of ten, but about one magnetic run in fifty ended in another state."}, "notes": ["A learned potential took the relaxation's first steps, and DFT finished it. No distortion of lower symmetry was looked for, except any that an order of spins or orbitals brings, so the crystal may be unstable against one.", "The values with spin–orbit coupling rest on a further run, with no atom moved. All the others leave it out.", "The hull is built from a list of measured and predicted phases of these elements, in the same method. Most of those were relaxed by a learned potential and then loosely by DFT, which in a few left the potential's cell as it was.", "In our tests the cohesive energies of 22 transition metals missed by 0.4 eV per atom on average, and a compound carries its elements' errors in proportion.", "The states at the Fermi level are averaged over about 0.1 eV.", "The formation energy is relative to hcp Hf, fcc Pd (ferromagnetic in r²SCAN, unlike the real metal; the moments lower that metal by about 10 meV per Pd atom) and diamond Si.", "Our list of phases has no other structure of this formula, so none was compared."], "values": {"formation_energy_eV_per_atom": -0.877, "energy_above_hull_meV_per_atom": 53, "cohesive_energy_eV_per_atom": 6.11, "band_gap_eV": 0.0, "states_at_fermi_level_per_eV_per_atom": 0.35, "unenhanced_sommerfeld_coefficient_mJ_per_K2_per_mol_of_atoms": 0.82, "density_g_per_cm3": 10.51, "volume_Å3_per_atom": 16.42, "magnetic_order": "none", "formation_energy_with_spin_orbit_eV_per_atom": -0.876, "band_gap_with_spin_orbit_eV": 0.0, "states_at_fermi_level_with_spin_orbit_per_eV_per_atom": 0.35, "dimensions_of_bonding": 3, "is_polar": false, "nearest_neighbours_Å": {"Si–Si": 2.34, "Pd–Si": 2.51, "Hf–Si": 2.69}, "neighbours": {"Hf": "6 Si (2 at 2.69 and 4 at 2.79 Å), 4 Pd at 3.10 Å and 5 Hf (1 at 3.12 and 4 at 3.35 Å)", "Pd": "4 Si at 2.51 Å and 8 Hf at 3.10 Å [cuboctahedron]", "Si": "1 Si at 2.34 Å, 2 Pd at 2.51 Å and 6 Hf (2 at 2.69 and 4 at 2.79 Å)"}, "lowest_mixture_of_other_formulas": [{"formula": "HfPdSi", "space_group": "Pnma", "share_of_atoms": 0.6, "formation_energy_eV_per_atom": -0.979, "structure_is_from": "the Materials Project"}, {"formula": "HfSi", "space_group": "Pnma", "share_of_atoms": 0.4, "formation_energy_eV_per_atom": -0.857, "structure_is_from": "the Materials Project"}], "energy_above_that_mixture_meV_per_atom": 53}, "structure": {"cell": {"a": 6.405, "c": 4.003}, "sites": [["Hf", "4g", 0.1724, 0.6724, 0], ["Pd", "2b", 0, 0, 0.5], ["Si", "4h", 0.3708, 0.8708, 0.5]], "relaxed_in": "r²SCAN", "before_relaxation": {"source": "a calculated one from the Alexandria database", "space_group": "P4/mbm", "cell": {"a": 6.434, "c": 4.026}, "sites": [["Hf", "4g", 0.1722, 0.6722, 0], ["Pd", "2b", 0, 0, 0.5], ["Si", "4h", 0.3707, 0.8707, 0.5]]}}, "notes_on_the_results": {"notes": ["No lower state came from starting with parallel spins."]}, "run_times": {"relaxation_and_ground_state": ["The learned potential PET-MAD, first guess at the structure, which DFT may not use (10 atoms): 10 s on 4 vCPUs (AMD EPYC).", "r²SCAN single point, 5 runs (10 atoms): from 9 s (54 k-points, spin-polarised) to 33 s (192 k-points, spin-polarised, light settings) on 4 vCPUs, summing to 79 s.", "r²SCAN relaxation (10 atoms, 216 k-points, 6 steps): 19 s on 4 vCPUs (AMD EPYC).", "r²SCAN single point with band energies (10 atoms, 252 k-points, bands at 153 k-points): 6 s on 16 vCPUs (AMD EPYC).", "r²SCAN single point with density of states (10 atoms, 175 k-points, 1,400-point k-mesh for the density of states): 22 s on 16 vCPUs (Intel Xeon).", "r²SCAN+SOC single point with density of states (10 atoms, 175 k-points, 1,400-point k-mesh for the density of states): 18 s on 16 vCPUs (AMD EPYC).", "Together these used 19 vCPU-minutes."]}}